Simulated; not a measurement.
{"formula": "Fr2NaGdBr6", "space_group": "Fm-3m", "property": "band gap", "method": {"name": "HSE06, without phonons or spin–orbit coupling, but for the values that name the coupling", "program": "dft", "known_error": "In our tests on ten ionic halides to which it gave 4 to 6 eV, HSE06 was 1.1 to 2.6 eV narrower than the measured band gap."}, "notes": ["That is with the moments along c, and is only an estimate, since a magnet's band edges may be other states in the two methods.", "The remaining notes are on the crystal's structure and ground state.", "Nearly all the compounds of Fr from which the hull is built are copies of like elements' compounds, so a missing competing phase is likelier than usual.", "r²SCAN+rVV10 can choose the wrong magnetic order, or give one to a crystal that really has none."], "caution": "The crystal's structure or ground state is in some doubt; see the notes after the results.", "values": {"band_gap_eV": 5.28, "gap_type": "direct", "valence_top_at": "Γ", "conduction_bottom_at": "Γ", "least_direct_gap_eV": 5.28, "band_gap_with_spin_orbit_eV": 5.04}, "structure": {"cell": {"a": 11.306}, "sites": [["Fr", "8c", 0.25, 0.25, 0.25], ["Na", "4a", 0, 0, 0], ["Gd", "4b", 0.5, 0.5, 0.5], ["Br", "24e", 0.2525, 0, 0]], "relaxed_in": "r²SCAN+rVV10", "starting_structure": "a guess, made by putting other elements into another crystal's structure, with its cell estimated from like compounds, by learned potentials and a fit to DFT's volumes"}, "ground_state": {"method": "r²SCAN+rVV10", "program": "dft", "energy_above_hull_meV_per_atom": 0, "band_gap_eV": 3.59, "band_gap_with_spin_orbit_eV": 3.35, "magnetic_order": "ferromagnetic", "kind_of_order_is_decided_in_this_method": false}, "notes_on_the_results": {"notes": ["Both edges belong to the majority spin.", "The gap with spin–orbit coupling is HSE06's, less the 0.24 eV that the coupling takes from the gap in r²SCAN+rVV10 on this structure.", "The remaining notes are on the crystal's structure and ground state.", "The magnetic order is undecided, since the lowest states are too close to rank with confidence. The spins lie 8.0 Å or more apart and hardly couple, so they would be paramagnetic at all but the lowest temperatures."]}, "run_times": {"this_property": ["HSE06 single point with band energies (10 atoms, 16 k-points, bands at 2 k-points, spin-polarised): 14 s on 16 vCPUs (AMD EPYC)."]}}